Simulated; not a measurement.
{"formula": "BaMgMnF7", "space_group": "P2_1/c", "property": "surface energy and band edges", "of": {"face": "(1 0 -3)", "termination": "Mg0.5F2 (out of BaMgMnF7), with BaMg0.5MnF5 (out of BaMgMnF7) at 1.38 Å and BaMgMnF7 at 2.77 Å beneath it as cut"}, "method": {"name": "r²SCAN+U (U = 1.7 eV on Mn) on a slab", "program": "dft"}, "notes": ["The cut isn't flat, but goes round some atoms.", "The cut breaks 16.2 Ba–F (2.59 to 3.26 Å) and 5.4 Mg–F (2.00 to 2.05 Å) bonds per nm², for the two new faces together.", "In the slab's middle, the orbitals that have a U started from the crystal's own filling. Near its faces they went on from a thinner slab's, which had started from that too. The free atoms were slightly shaken. The outer ions' other fillings weren't searched, and one may lie lower.", "The slab is bare and stoichiometric. A learned potential (PET-OMat) chose its cut and starting positions, from which r²SCAN+U relaxed it, with its middle held.", "The remaining notes are on the crystal's structure and ground state.", "In our tests on five chlorides and bromides, the gap in r²SCAN with a U was up to 1.5 eV too narrow. We have tested no fluoride, whose gap may be several eV too narrow.", "r²SCAN+U can choose the wrong magnetic order, or give one to a crystal that really has none."], "caution": "Some of these results are doubtful; see the notes after them.", "structure": {"cell": {"a": 5.669, "b": 9.817, "c": 9.404, "beta": 93.68}, "sites": [["Ba", "4e", 0.2283, 0.1846, 0.4988], ["Mg", "4e", 0.1938, 0.6014, 0.3106], ["Mn", "4e", 0.3082, 0.611, 0.6888], ["F", "4e", 0.0239, 0.7225, 0.7576], ["F", "4e", 0.1192, 0.5404, 0.1224], ["F", "4e", 0.1265, 0.0459, 0.1326], ["F", "4e", 0.2426, 0.6861, 0.509], ["F", "4e", 0.3698, 0.0583, 0.8753], ["F", "4e", 0.3842, 0.5431, 0.8642], ["F", "4e", 0.469, 0.7182, 0.2537]], "relaxed_in": "r²SCAN+U (U = 1.7 eV on Mn)", "starting_structure": "a calculated one from the Materials Project", "slab": {"atoms": 240, "thickness_A": 16.9, "surface_cell": {"a": 9.82, "b": 18.9, "gamma": 90.0}}}, "values": {"surface_energy_J_per_m2": null, "ionisation_energy_eV": null, "electron_affinity_eV": null}, "ground_state": {"method": "r²SCAN+U", "program": "dft", "energy_above_hull_meV_per_atom": 15, "magnetic_order": "ferromagnetic", "kind_of_order_is_decided_in_this_method": false}, "notes_on_the_results": {"notes": ["The slab, or the cell that it's set against, may not have kept the crystal's state of spins and orbitals. More than 3.5 Å below the face, neighbouring atoms move 0.7 Å against each other as the slab relaxes, so it may no longer be a piece of this crystal. So its figures are unreliable, and none is given as a value.", "The remaining notes are on the crystal's structure and ground state.", "The magnetic order is undecided, since the lowest states are too close to rank with confidence.", "The gap depends on the order: in r²SCAN+U and on the same k-points, another state, with opposed spins and no net moment, has a gap that is 0.08 eV wider."], "on_the_method": {"known_error": "None applies, since it gives no value."}}, "run_times": {"this_property": ["The learned potential PET-OMat, first guess at the structure, which DFT may not use (40 atoms): 14 s on 4 vCPUs (AMD EPYC).", "The learned potential PET-OMat, screening and relaxations of candidate slabs, 7 runs: from 10 s (at most 96 atoms) to 16 min (at most 200 atoms, 11 faces) on 16 vCPUs (AMD EPYC), summing to 30 min.", "r²SCAN+U relaxation in a fixed cell, 15 runs (spin-polarised): from 60 s (40 atoms, 28 k-points, 6 steps) to 22 min (120 atoms, 4 k-points, cell with vacuum, 24 steps) on 16 vCPUs, summing to 2.1 h.", "r²SCAN+U relaxation in a fixed cell (240 atoms, 6 k-points, spin-polarised, cell with vacuum, 9 steps): 38 min on 32 vCPUs (Intel Xeon).", "r²SCAN+U single point, 21 runs (spin-polarised): from 24 s (40 atoms, 36 k-points) to 22 min (240 atoms, 6 k-points, cell with vacuum) on 16 vCPUs, summing to 1.7 h.", "r²SCAN+U single point with band energies, 7 runs (spin-polarised): from 17 s (40 atoms, 16 k-points, bands at 1 k-point) to 55 min (240 atoms, 6 k-points, bands at 10 k-points, cell with vacuum) on 16 vCPUs, summing to 2.8 h.", "HSE06 single point with band energies (40 atoms, 16 k-points, bands at 3 k-points, spin-polarised): 77 s on 32 vCPUs (Intel Xeon).", "HSE06 single point, 4 runs (spin-polarised, cell with vacuum): from 65 min to 1.8 h (both of those: 120 atoms, 2 k-points) on 32 vCPUs, summing to 5.8 h.", "HSE06 single point, out of memory (160 atoms, 2 k-points, spin-polarised, cell with vacuum): 31 s on 16 vCPUs (Intel Xeon).", "Together these used 320 vCPU-hours.", "These runs were for 6 cuts of its faces together."]}}